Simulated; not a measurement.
{"formula": "Na2Li2PtO4", "space_group": "C2/m", "property": "relaxed structure and formation energy", "method": {"name": "r²SCAN", "program": "our DFT code", "known_error": "On oxides and halides in our tests, it missed measured formation enthalpies by 0.07 eV per atom and volumes by 1% on average. Its competing phases and elements may have used any of our builds. Put on one zero, their energies agreed within 0.13 meV per atom in nine of ten, but about one magnetic run in fifty ended in another state."}, "notes": ["A learned potential took the relaxation's first steps, and DFT finished it. No distortion of lower symmetry was looked for, except any that an order of spins or orbitals brings, so the crystal may be unstable against one.", "The values with spin–orbit coupling rest on a further run, with no atom moved. All the others leave it out. In our tests on six compounds, our DFT code and VASP differed by 0.01 eV per atom on average in the coupling's effect on the formation energy.", "The hull is built from a list of measured and predicted phases of these elements, in the same method. Most of those were relaxed by a learned potential and then loosely by DFT, which in a few left the potential's cell as it was.", "In our tests the cohesive energies of 22 transition metals missed by 0.4 eV per atom on average, and a compound carries its elements' errors in proportion.", "A label such as O1 counts that element's sites, in the structure's order.", "The formation energy is relative to bcc Na, bcc Li, fcc Pt and O₂ molecules.", "Our list of phases has no other structure of this formula, so none was compared.", "In our tests on compounds of Rh, Ir, Pd, Pt or Au with oxygen or a halogen, the gap in r²SCAN was typically 30 to 50% narrower than HSE06's, which may itself be too wide."], "structure": {"cell": {"a": 11.558, "b": 3.159, "c": 5.927, "beta": 117.53}, "sites": [["Na", "4i", 0.152, 0, 0.534], ["Li", "4i", 0.3237, 0, 0.022], ["Pt", "2a", 0, 0, 0], ["O", "4i", 0.2024, 0, 0.1681], ["O", "4i", 0.4949, 0, 0.7728]], "relaxed_in": "r²SCAN", "before_relaxation": {"source": "a calculated one from the Alexandria database", "space_group": "C2/m", "cell": {"a": 11.799, "b": 3.216, "c": 6.101, "beta": 118.74}, "sites": [["Na", "4i", 0.1551, 0, 0.5334], ["Li", "4i", 0.3249, 0, 0.0241], ["Pt", "2a", 0, 0, 0], ["O", "4i", 0.2035, 0, 0.1671], ["O", "4i", 0.4916, 0, 0.7742]]}}, "values": {"formation_energy_eV_per_atom": -1.487, "energy_above_hull_meV_per_atom": 64, "cohesive_energy_eV_per_atom": 3.97, "band_gap_eV": 1.75, "gap_is_direct": false, "least_direct_gap_eV": 1.92, "density_g_per_cm3": 5.52, "volume_Å3_per_atom": 10.66, "magnetic_order": "none", "formation_energy_with_spin_orbit_eV_per_atom": -1.497, "band_gap_with_spin_orbit_eV": 1.75, "least_direct_gap_with_spin_orbit_eV": 1.9, "dimensions_of_bonding": 3, "is_polar": false, "nearest_neighbours_Å": {"Li–O": 1.87, "Pt–O": 2.06, "Na–O": 2.39}, "neighbours": {"Na": "7 O (5 at 2.39 to 2.49 and 2 at 3.19 Å), 3 Li (1 at 2.65 and 2 at 2.97 Å), 1 Pt at 2.82 Å and 4 Na (2 at 2.94 and 2 at 3.16 Å) [2 more O at 3.53 to 3.54 Å]", "Li": "4 O (1 at 1.87, 2 at 1.88 and 1 at 1.96 Å) [LiO₄ tetrahedron, angles 102 to 122°]", "Pt": "6 O (4 at 2.06 and 2 at 2.08 Å) [PtO₆ octahedron, angles 80 to 100°]", "O1": "3 Li (2 at 1.88 and 1 at 1.96 Å), 1 Pt at 2.08 Å and 3 Na (2 at 2.39 and 1 at 2.49 Å)", "O2": "1 Li at 1.87 Å, 2 Pt at 2.06 Å and 4 Na (2 at 2.41 and 2 at 3.19 Å)"}, "shortest_distances_of_other_pairs_Å": {"Li–Li": 2.25, "Li–Pt": 2.63, "Pt–Pt": 3.16}, "lowest_mixture_of_other_formulas": [{"formula": "Na2PtO3", "space_group": "Fddd", "share_of_atoms": 0.667, "formation_energy_eV_per_atom": -1.335, "structure_is_from": "the Materials Project"}, {"formula": "Li2O", "space_group": "Fm-3m", "share_of_atoms": 0.333, "formation_energy_eV_per_atom": -1.982, "structure_is_from": "the Materials Project"}], "energy_above_that_mixture_meV_per_atom": 64}, "notes_on_the_results": {"notes": ["Through its 7 O, Na shares faces with 3 Na and 1 Pt, edges with 4 Na, 3 Li and 1 Pt, and corners with 7 Li and 6 Pt. Through its 4 O, Li shares edges with 3 Na, 2 Li and 2 Pt, and corners with 7 Na, 2 Li (Li–O–Li 114°) and 1 Pt. Through its 6 O, Pt shares faces with 2 Na, edges with 2 Na, 4 Li and 2 Pt, and corners with 12 Na and 2 Li.", "No moments survive from a start with parallel spins.", "The band gap is indirect, from the zone-boundary point k = (1, 0, 0) to a point near k = (0.58, 0.31, −0.5). The least direct gap lies at the zone-boundary point k = (1, 0, 0). Here k is in the reciprocal axes of the conventional cell."]}, "run_times": {"relaxation_and_ground_state": ["The learned potential PET-MAD, first guess at the structure, which DFT may not use (9 atoms): 9 s on 4 vCPUs (AMD EPYC).", "Our DFT code, r²SCAN single point, 3 runs (9 atoms): from 5 s (64 k-points) to 17 s (96 k-points, spin-polarised) on 4 vCPUs (Intel Xeon), summing to 38 s.", "Our DFT code, r²SCAN relaxation (9 atoms, 96 k-points, 7 steps): 11 s on 4 vCPUs (Intel Xeon).", "Our DFT code, r²SCAN single point with band energies, 3 runs (9 atoms, 96 k-points): from 7 s (bands at 15 k-points) to 18 s (bands at 181 k-points) on 4 vCPUs (Intel Xeon), summing to 34 s.", "Our DFT code, r²SCAN+SOC single point with band energies (9 atoms, 64 k-points, bands at 13 k-points): 18 s on 4 vCPUs (Intel Xeon).", "Together these used 7.3 vCPU-minutes."]}}